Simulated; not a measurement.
{"formula": "Mn5Ga6", "space_group": "C2/m", "property": "Raman spectrum", "method": {"name": "harmonic modes at Γ, from force constants by displacements in r²SCAN", "program": "The DFT code, with our own scripts for the modes and their symmetries", "known_error": "In our tests on 8 metals, half of 23 measured Raman lines were met within 2.1%, but three were 13 to 15% off."}, "notes": ["The lines' areas aren't calculated.", "Scattering by magnons is left out.", "The k-points can move a metal's low modes far: in our tests a denser mesh raised one by half in one metal, and made a large imaginary one real in another.", "The remaining notes are on the crystal's structure and ground state.", "r²SCAN can give a metal moments that are too large, or that the real one lacks, and can choose the wrong order.", "r²SCAN's large moments on Mn made several metals' volumes over 5% too large in our tests."], "caution": "Some of these results are doubtful; see the notes after them.", "structure": {"cell": {"a": 13.212, "b": 5.565, "c": 4.523, "beta": 95.93}, "sites": [["Mn", "2a", 0, 0, 0], ["Mn", "4i", 0.1647, 0, 0.6654], ["Mn", "4i", 0.334, 0, 0.3278], ["Ga", "4h", 0, 0.2606, 0.5], ["Ga", "8j", 0.1645, 0.2548, 0.1649]], "relaxed_in": "r²SCAN", "starting_structure": "a calculated one from the Alexandria database"}, "values": {"lines_allowed_by_symmetry": 15, "strongest_line_cm-1": null, "strongest_line_percent_of_area": null, "strongest_line_efficiency_1e-9_per_cm_per_sr": null, "total_efficiency_1e-9_per_cm_per_sr": null, "lines": [{"frequency_cm-1": 86, "symmetry": "Ag", "kinetic_energy_and_motion": "Ga 53%, Mn 47%"}, {"frequency_cm-1": 110, "symmetry": "Bg", "kinetic_energy_and_motion": "Ga 89%"}, {"frequency_cm-1": 116, "symmetry": "Bg", "kinetic_energy_and_motion": "Ga 95%"}, {"frequency_cm-1": 120, "symmetry": "Ag", "kinetic_energy_and_motion": "Ga 73%, Mn 27%"}, {"frequency_cm-1": 142, "symmetry": "Bg", "kinetic_energy_and_motion": "Ga 66%, Mn 34%"}, {"frequency_cm-1": 146, "symmetry": "Ag", "kinetic_energy_and_motion": "Ga 52%, Mn 48%"}, {"frequency_cm-1": 158, "symmetry": "Bg", "kinetic_energy_and_motion": "Ga 53%, Mn 47%"}, {"frequency_cm-1": 166, "symmetry": "Ag", "kinetic_energy_and_motion": "Mn 89%"}, {"frequency_cm-1": 170, "symmetry": "Bg", "kinetic_energy_and_motion": "Ga 85%"}, {"frequency_cm-1": 186, "symmetry": "Ag", "kinetic_energy_and_motion": "Ga 90%"}, {"frequency_cm-1": 187, "symmetry": "Bg", "kinetic_energy_and_motion": "Ga 94%"}, {"frequency_cm-1": 213, "symmetry": "Ag", "kinetic_energy_and_motion": "Mn 64%, Ga 36%"}, {"frequency_cm-1": 227, "symmetry": "Ag", "kinetic_energy_and_motion": "Mn 59%, Ga 41%"}, {"frequency_cm-1": 247, "symmetry": "Bg", "kinetic_energy_and_motion": "Mn 82%, Ga 18%"}, {"frequency_cm-1": 248, "symmetry": "Ag", "kinetic_energy_and_motion": "Mn 57%, Ga 43%"}], "optical_modes_by_where_symmetry_allows_them": {"Raman": "8Ag + 7Bg", "infrared": "6Au + 9Bu"}}, "ground_state": {"method": "r²SCAN", "program": "dft", "energy_above_hull_meV_per_atom": 40, "magnetic_order": "antiferromagnetic"}, "notes_on_the_results": {"notes": ["In r²SCAN the crystal has no gap, so any laser would be in resonance.", "A separate calculation of its harmonic spectrum, by frozen waves, found no imaginary mode at its own wavevectors.", "The remaining notes are on the crystal's structure and ground state.", "The crystal's relaxation began in space group Immm with 11 atoms in the primitive cell, and didn't keep that symmetry.", "Against the structure on which the magnetic orders were first compared, the lowest one's relaxation strains the crystal by up to 13.3%."]}, "run_times": {"this_property": ["r²SCAN finite-difference Γ-point phonons with their ground state (22 atoms, 288 k-points, spin-polarised): 3.0 h on 16 vCPUs (Intel Xeon)."]}}